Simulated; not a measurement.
{"formula": "Ta4Nb4Tc", "space_group": "I4/mmm", "property": "electric field gradients and quadrupole couplings", "method": {"name": "r²SCAN", "program": "dft", "known_error": "In our tests on 74 crystals, 83 quadrupole couplings of various elements lay typically 10% from the measured ones, and within 25% four times in five, though small ones can be far off."}, "notes": ["The gradients are for atoms at rest. Vzz is the tensor's principal value of largest size. A coupling is the size of eQVzz/h, for the isotope's tabulated quadrupole moment Q (Stone, IAEA, INDC(NDS)-0833, 2021).", "Spin–orbit coupling is left out, which can move the gradients at and beside Ta. In our tests it moved some heavy elements' by next to nothing, and Bi's in Bi₂Se₃ by over half."], "caution": "Some of these results are doubtful; see the notes after them.", "values": {"sites": {"Ta": {"Vzz_1e21_V_per_m2": 6.89, "asymmetry": 0.71, "isotope": "181Ta", "quadrupole_coupling_size_MHz": 528, "highest_NQR_line_MHz": 107}, "Nb": {"Vzz_1e21_V_per_m2": -0.27, "asymmetry": 0.09, "Vzz_axis": "along c", "isotope": "93Nb", "quadrupole_coupling_size_MHz": 2.06, "highest_NQR_line_MHz": 0.342}, "Tc": {"Vzz_1e21_V_per_m2": 3.12, "asymmetry": 0.0, "isotope": "99Tc", "quadrupole_coupling_size_MHz": 9.73, "highest_NQR_line_MHz": 1.62}}}, "structure": {"cell": {"a": 9.851, "c": 3.243}, "sites": [["Ta", "8h", 0.3387, 0.3387, 0], ["Nb", "8i", 0.3341, 0, 0], ["Tc", "2a", 0, 0, 0]], "relaxed_in": "r²SCAN", "starting_structure": "a calculated one from the Alexandria database"}, "ground_state": {"method": "r²SCAN", "program": "dft", "energy_above_hull_meV_per_atom": 10, "magnetic_order": "none"}, "notes_on_the_results": {"notes": ["At Nb, a coarser mesh of k-points changes the gradient by 10%.", "By Löwdin's projections, Nb's d orbitals hold 4.43 electrons, and dxy + dx²−y² − (dxz + dyz)/2 − dz² is 0.00, with z along the axis of Vzz. These counts move charge from anions to cations, so they compare only between sites with like neighbours, and to about 0.03 electron. A positive imbalance makes Vzz more positive, but uneven p orbitals, which aren't counted, often outweigh it.", "At Ta and Tc, a coarser mesh of k-points may change the gradient by up to a quarter, or by 0.04 × 10²¹ V/m² where it is small."]}, "run_times": {"this_property": ["r²SCAN single point with electric field gradients (9 atoms, 2,592 k-points): 21 s on 16 vCPUs (Intel Xeon).", "r²SCAN single point with electric field gradients (9 atoms, 1,280 k-points): 46 s on 4 vCPUs (Intel Xeon).", "r²SCAN single point (9 atoms, 648 k-points): 39 s on 4 vCPUs (Intel Xeon).", "Together these used 11 vCPU-minutes."]}}